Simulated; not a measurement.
{"property": "hyperfine couplings of a paramagnetic defect, as ESR and ENDOR would see them", "host": "4H-SiC", "formula": "SiC", "defect": "an interstitial Si", "symbol": "Si_i", "charge": 3, "spin_S": "1/2", "method": "Every coupling is calculated by DFT, and not measured, in the plane-wave PAW program VASP 6.6.1 (a patched build), with the tensors as in Szász, Hornos, Marsman and Gali (Phys. Rev. B 88, 075202). Each is under its method's name: the screened hybrid HSE06; DD-PBE0, an unscreened hybrid with a share of 1/ε∞ = 0.151 of exact exchange (with ε∞ from r²SCAN in our DFT code); the meta-GGA r²SCAN; or the GGA PBEsol. With less exact exchange a trapped carrier tends to spread further. The cell has 160 sites, on r²SCAN's lattice from our DFT code, with the Γ point alone, a cutoff of 400 eV and the PAW files C and Si_GW. The starting structure and the spin came from an earlier search over sites, shapes and spins, in r²SCAN and HSE06 in our DFT code. HSE06 relaxed it at that spin, aiming at forces under 0.05 eV/Å. Each method was then made self-consistent at that one structure and spin, from HSE06's orbitals. To show the one k-point's error, which is probably smaller in the hybrids, PBEsol was also run on a 2×2×2 Monkhorst–Pack mesh. The contact term includes VASP's perturbative term for the core's polarisation at C, which VASP finds with a GGA's potential in every method. It leaves out the frozen core's polarisation at Si. The calculation is scalar-relativistic, with no spin–orbit coupling, and so has no g shift and no orbital term. It has no vibrations either. Nuclear spins, moments and abundances are from EasySpin's table, after Stone (IAEA INDC(NDS)-0658 and 0650).", "lab_check": "For nuclei other than transition-metal guests' own, the method passed its check against 73 measured couplings of 45 centres: HSE06's median error in a coupling's size was 7%, with 65 within 30%. DD-PBE0's was 7%, r²SCAN's 10% and PBEsol's 19%. HSE06's median error in 16 measured quadrupole couplings' sizes was 8%, and 58 of 71 centres had the point group of their source's model. Signs weren't checked, and many of the measured values were read from abstracts or from others' tables. Another 8 measured centres have no finished calculation.", "known_error": "In tests in HSE06 on a few centres, the largest coupling of the atom with the most spin changed by up to 7% in a cell twice as large (5 centres, in SiC, AlN, Si₃N₄ and HfO₂), by up to 3% with a higher cutoff and finer grids (9 centres), and by under 1% when relaxed further (10). In the first two of those tests, weaker couplings changed by up to 11% and 6%. All of those were at the Γ point. For five more centres in smaller cells of InGaZnO₄, In₂O₃ and ZnO, three of them at a mean-value point, the higher cutoff and finer grids changed none by over 4%. In narrower gaps the spin reaches further, and the errors are larger: for Se⁺ in Si, in PBEsol, 512 sites on a mesh changed the nearest Si's coupling by about 20%, and a weaker one by over a factor of two. Each PAW file was tested on a few small radicals or free ions, against all-electron X2C in PySCF in the same functional, with the coupling's operator by our own code. Each isotope below has VASP's error in a for the worst test with s-like spin, and for the worst with pure p or d spin, whose a comes from polarisation alone, where there was such a test. Those errors are percentages of the all-electron HSE06 value, and a positive one lies on the side away from zero. With p or d spin, much of r²SCAN's and PBEsol's difference from HSE06 in a is this error in the core's treatment, so b and the atoms' spins compare the functionals more fairly. The field gradients weren't tested in that way. Quadrupole couplings of B, Zn, Ga, Ge and In may be somewhat off. Searching 47 defects again, with three times the random moves, found a state that was over 0.1 eV lower at 5 of their 154 stable charges (3%), all in oxides.", "definitions": "Couplings are for H = S·A·I, with the state's whole spin S, and include the sign of the isotope's magnetic moment. The isotropic part a is the contact term. The axial part b is half of the dipolar principal value of largest size, so an axial tensor has a + 2b along its axis and a − b across it. At g = 2, 28.0 MHz splits a line by 1 mT. Vzz is the electric field gradient's principal value of largest size, and η is |Vxx − Vyy|/|Vzz|. In the methods other than HSE06, b and Vzz are from the principal values whose axes lie nearest to HSE06's. An atom's spin is the net spin, in electrons, of all the space that is nearer to it than to any other atom, so a vacancy's is shared among its neighbours. The parts by angular momentum are those within its PAW sphere, which misses much of a diffuse orbital and can take in some of a neighbour's. Places are in Å from the defect's middle. They and the axes are in the Cartesian frame of the primitive cell below. A small v is a vacancy.", "notes": ["In the search this charge was never the lowest, at any Fermi level in the gap, so it would be seen only out of equilibrium, as after light or irradiation."], "structure_in_HSE06": {"in_words": "One Si lies between the sites, with 3 C at 1.83 Å and 6 Si at 2.36 to 2.37 Å.", "atoms_as_element_x_y_z_spin": ["Si 0.00 0.00 0.00 0.34", "C -1.50 0.87 0.58 0.04", "C 0.00 -1.73 0.58 0.04", "C 1.50 0.87 0.58 0.04", "Si -1.60 0.92 -1.47 0.04", "Si 0.00 -1.84 -1.48 0.04", "Si 1.60 0.92 -1.47 0.04", "Si 1.69 -0.97 1.33 0.00", "Si 0.00 1.95 1.33 0.00", "Si -1.69 -0.98 1.33 0.00"]}, "spin_on_all_atoms_by_element": {"HSE06": {"C": 0.4, "Si": 0.6}, "DD-PBE0": {"C": 0.4, "Si": 0.6}, "r²SCAN": {"C": 0.41, "Si": 0.59}, "PBEsol": {"C": 0.41, "Si": 0.59}, "PBEsol on the mesh": {"C": 0.43, "Si": 0.57}}, "isotopes": {"²⁹Si": {"I": "1/2", "γ/2π_MHz/T": -8.465, "natural_abundance_percent": 4.6832, "tests_on_radicals": {"with s-like spin": {"all_electron_a_in_HSE06_MHz": -416, "VASP's_error_percent": {"HSE06": 1, "r²SCAN": -5, "PBEsol": 2}}, "with pure p spin": {"all_electron_a_in_HSE06_MHz": -145, "VASP's_error_percent": {"HSE06": 3, "r²SCAN": -15, "PBEsol": 8}}, "VASP's_error_in_b_in_HSE06_percent": -1}}, "¹³C": {"I": "1/2", "γ/2π_MHz/T": 10.708, "natural_abundance_percent": 1.07, "tests_on_radicals": {"with s-like spin": {"all_electron_a_in_HSE06_MHz": 288, "VASP's_error_percent": {"HSE06": 1, "r²SCAN": 9, "PBEsol": 5}}, "with pure p spin": {"all_electron_a_in_HSE06_MHz": 83.2, "VASP's_error_percent": {"HSE06": 5, "r²SCAN": 40, "PBEsol": 19}}, "VASP's_error_in_b_in_HSE06_percent": 3}}}, "about_the_shells": "No symmetry was imposed on the runs. The approximate point group has those of the crystal's operations that keep the nearby atoms within 0.07 Å (0.2 Å in a flexible network, if its bonds match), and the main spins and their couplings within 15%, in HSE06 or on a mesh if one was run. Spins and tensors are averaged over it, since the supercell and its k-point often have less symmetry than the defect. Where they split like nuclei by more than that, the group found is too low. A shell is the nuclei of one element that lie about as far from the defect's middle and whose principal values match within about 5% of the largest, by symmetry or by chance. Its values are their mean, and its place, neighbours and axis are those of one of them. Only the defect's own atoms, those with the most spin and the most strongly coupled are given, and none that lies nearly as close to the defect's image in the next cell. The values are for one frozen structure, whose spin can be gathered on fewer atoms than ESR finds. A real centre that hops or tunnels between like distortions shows their average, and one on another of the host's sites may differ.", "approximate_point_group": "C3v", "shells": [{"nucleus": "²⁹Si", "count": 1, "role": "the defect's own and the one with the most spin in HSE06", "place_Å": "0.00 0.00 0.00", "neighbours": "3 C at 1.83 Å and 6 Si at 2.36 to 2.37 Å", "spin_on_each_atom": {"HSE06": 0.344, "DD-PBE0": 0.332, "r²SCAN": 0.344, "PBEsol": 0.301, "PBEsol on the mesh": 0.3}, "spin_in_its_sphere_in_HSE06": {"s": 0.114, "p": 0.12, "d": 0.009}, "isotropic_a_MHz": {"HSE06": -1073, "DD-PBE0": -1040, "r²SCAN": -1035, "PBEsol": -965, "PBEsol on the mesh": -952}, "axial_b_MHz": {"HSE06": -40.3, "DD-PBE0": -38.3, "r²SCAN": -39.8, "PBEsol": -33.6, "PBEsol on the mesh": -34.1}, "principal_values_in_HSE06_MHz": [-1154, -1033, -1033], "axis_of_b_in_HSE06": "0.00 0.00 1.00"}, {"nucleus": "²⁹Si", "count": 3, "place_Å": "1.60 0.92 -1.47", "from_the_nearest_atom_with_the_most_spin_Å": 2.36, "neighbours": "4 C at 1.83 to 2.06 Å and 1 Si at 2.36 Å", "spin_on_each_atom": {"HSE06": 0.038, "DD-PBE0": 0.039, "r²SCAN": 0.036, "PBEsol": 0.04, "PBEsol on the mesh": 0.039}, "spin_in_its_sphere_in_HSE06": {"s": 0.005, "p": -0.003, "d": 0.017}, "isotropic_a_MHz": {"HSE06": -48.9, "DD-PBE0": -50.7, "r²SCAN": -47.4, "PBEsol": -54.2, "PBEsol on the mesh": -52.5}, "axial_b_MHz": {"HSE06": 0.45, "DD-PBE0": 0.29, "r²SCAN": 0.85, "PBEsol": -0.2, "PBEsol on the mesh": -0.22}, "principal_values_in_HSE06_MHz": [-49.5, -49.2, -48.0], "axis_of_b_in_HSE06": "0.84 0.49 -0.23"}, {"nucleus": "¹³C", "count": 3, "place_Å": "-3.11 1.80 -1.98", "from_the_nearest_atom_with_the_most_spin_Å": 4.1, "neighbours": "4 Si at 1.82 to 1.90 Å", "spin_on_each_atom": {"HSE06": 0.024, "DD-PBE0": 0.024, "r²SCAN": 0.024, "PBEsol": 0.024, "PBEsol on the mesh": 0.025}, "spin_in_its_sphere_in_HSE06": {"s": 0.004, "p": 0.013}, "isotropic_a_MHz": {"HSE06": 25.2, "DD-PBE0": 25.5, "r²SCAN": 26.7, "PBEsol": 26.6, "PBEsol on the mesh": 27.7}, "core's_part_of_a_in_HSE06_MHz": -2.01, "axial_b_MHz": {"HSE06": 2.4, "DD-PBE0": 2.41, "r²SCAN": 2.39, "PBEsol": 2.34, "PBEsol on the mesh": 2.44}, "principal_values_in_HSE06_MHz": [30.1, 22.9, 22.8], "axis_of_b_in_HSE06": "0.78 -0.45 0.43"}, {"nucleus": "¹³C", "count": 3, "place_Å": "1.56 -0.90 -1.98", "from_the_nearest_atom_with_the_most_spin_Å": 2.68, "neighbours": "4 Si at 1.89 to 1.91 Å", "spin_on_each_atom": {"HSE06": 0.044, "DD-PBE0": 0.043, "r²SCAN": 0.044, "PBEsol": 0.043, "PBEsol on the mesh": 0.044}, "spin_in_its_sphere_in_HSE06": {"s": 0.004, "p": 0.018}, "isotropic_a_MHz": {"HSE06": 20.5, "DD-PBE0": 19.6, "r²SCAN": 25.8, "PBEsol": 17.8, "PBEsol on the mesh": 16.0}, "core's_part_of_a_in_HSE06_MHz": -3.25, "axial_b_MHz": {"HSE06": 3.99, "DD-PBE0": 3.91, "r²SCAN": 4.18, "PBEsol": 3.65, "PBEsol on the mesh": 3.92}, "principal_values_in_HSE06_MHz": [28.5, 16.8, 16.3], "axis_of_b_in_HSE06": "0.69 -0.40 -0.60"}, {"nucleus": "¹³C", "count": 3, "place_Å": "1.50 0.87 0.58", "from_the_nearest_atom_with_the_most_spin_Å": 1.83, "neighbours": "5 Si at 1.83 to 2.06 Å", "spin_on_each_atom": {"HSE06": 0.042, "DD-PBE0": 0.042, "r²SCAN": 0.041, "PBEsol": 0.041, "PBEsol on the mesh": 0.04}, "spin_in_its_sphere_in_HSE06": {"s": 0.003, "p": 0.018}, "isotropic_a_MHz": {"HSE06": 16.1, "DD-PBE0": 15.5, "r²SCAN": 19.0, "PBEsol": 14.6, "PBEsol on the mesh": 12.0}, "core's_part_of_a_in_HSE06_MHz": -3.63, "axial_b_MHz": {"HSE06": 4.1, "DD-PBE0": 4.02, "r²SCAN": 4.08, "PBEsol": 3.73, "PBEsol on the mesh": 3.73}, "principal_values_in_HSE06_MHz": [24.3, 12.1, 11.9], "axis_of_b_in_HSE06": "0.32 0.19 0.93"}, {"nucleus": "¹³C", "count": 3, "place_Å": "-3.07 1.77 3.09", "from_the_nearest_atom_with_the_most_spin_Å": 4.7, "neighbours": "4 Si at 1.87 to 1.90 Å", "spin_on_each_atom": {"HSE06": 0.008, "DD-PBE0": 0.008, "r²SCAN": 0.008, "PBEsol": 0.009, "PBEsol on the mesh": 0.009}, "spin_in_its_sphere_in_HSE06": {"s": 0.001, "p": 0.004}, "isotropic_a_MHz": {"HSE06": 6.14, "DD-PBE0": 6.17, "r²SCAN": 6.81, "PBEsol": 6.34, "PBEsol on the mesh": 5.39}, "core's_part_of_a_in_HSE06_MHz": -0.63, "axial_b_MHz": {"HSE06": 0.78, "DD-PBE0": 0.8, "r²SCAN": 0.82, "PBEsol": 0.85, "PBEsol on the mesh": 0.92}, "principal_values_in_HSE06_MHz": [7.7, 5.39, 5.35], "axis_of_b_in_HSE06": "-0.41 0.24 0.88"}, {"nucleus": "¹³C", "count": 1, "place_Å": "0.00 0.00 -4.47", "from_the_nearest_atom_with_the_most_spin_Å": 4.47, "neighbours": "4 Si at 1.88 to 1.90 Å", "spin_on_each_atom": {"HSE06": 0.002, "DD-PBE0": 0.002, "r²SCAN": 0.002, "PBEsol": 0.002, "PBEsol on the mesh": 0.003}, "spin_in_its_sphere_in_HSE06": {"s": 0.001}, "isotropic_a_MHz": {"HSE06": 5.86, "DD-PBE0": 6.19, "r²SCAN": 5.89, "PBEsol": 7.43, "PBEsol on the mesh": 7.71}, "core's_part_of_a_in_HSE06_MHz": 0.09, "axial_b_MHz": {"HSE06": 0.33, "DD-PBE0": 0.33, "r²SCAN": 0.33, "PBEsol": 0.34, "PBEsol on the mesh": 0.39}, "principal_values_in_HSE06_MHz": [6.51, 5.54, 5.54], "axis_of_b_in_HSE06": "0.00 0.00 1.00"}, {"nucleus": "¹³C", "count": 3, "place_Å": "0.00 3.60 0.57", "from_the_nearest_atom_with_the_most_spin_Å": 3.64, "neighbours": "4 Si at 1.81 to 1.90 Å", "spin_on_each_atom": {"HSE06": 0.003, "DD-PBE0": 0.004, "r²SCAN": 0.004, "PBEsol": 0.004, "PBEsol on the mesh": 0.004}, "spin_in_its_sphere_in_HSE06": {"p": 0.002}, "isotropic_a_MHz": {"HSE06": 4.02, "DD-PBE0": 4.21, "r²SCAN": 4.32, "PBEsol": 4.89, "PBEsol on the mesh": 4.25}, "core's_part_of_a_in_HSE06_MHz": -0.25, "axial_b_MHz": {"HSE06": 0.44, "DD-PBE0": 0.45, "r²SCAN": 0.45, "PBEsol": 0.47, "PBEsol on the mesh": 0.51}, "principal_values_in_HSE06_MHz": [4.9, 3.66, 3.5], "axis_of_b_in_HSE06": "0.00 0.62 0.79"}], "agreement_between_methods": {"about": "Each is against HSE06. The overlap is 1 − Σ|s − s′|/Σ(|s| + |s′|) over all atoms, and is 1 where their spins are the same. The counts and the mean are over the shells above that have a principal value of 5 MHz or more in HSE06, and the mean is of the changes' sizes, in the principal value whose axis lies nearest to that of HSE06's largest.", "DD-PBE0": {"overlap_of_the_atoms'_spins": 0.98, "shells_with_the_same_sign_of_a": "7 of 7", "same_strongest_shell": true, "mean_change_in_the_largest_principal_value_percent": 3}, "r²SCAN": {"overlap_of_the_atoms'_spins": 0.99, "shells_with_the_same_sign_of_a": "7 of 7", "same_strongest_shell": true, "mean_change_in_the_largest_principal_value_percent": 7}, "PBEsol": {"overlap_of_the_atoms'_spins": 0.95, "shells_with_the_same_sign_of_a": "7 of 7", "same_strongest_shell": true, "mean_change_in_the_largest_principal_value_percent": 11}}, "host_crystal": {"space_group": "P6_3mc", "primitive_cell_Å": ["3.0779 0.0000 0.0000", "-1.5390 2.6655 0.0000", "0.0000 0.0000 10.0772"], "supercell_matrix": [[0, 4, 0], [2, -1, -1], [-5, -2, 0]], "nearest_image_Å": 12.3}, "run_times": ["a rough start in PBEsol or PBEsol+U, an HSE06 relaxation, and the couplings in HSE06 and then in the three other methods, and in PBEsol on a mesh, in VASP (161 atoms): 2,583 s on 16 vCPUs (Intel Xeon)."]}